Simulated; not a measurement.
{"material": "amorphous B₂Ba₂O₅ on 4H-SiC", "family": "amorphous insulators on GaN and silicon carbide", "design": {"channel": "4H-SiC", "host": "B", "guest": "Ba", "share": 0.5, "nitrogen": 0}, "what": "one periodic stack of amorphous B₂Ba₂O₅ and 4H-SiC(0001), with two interfaces", "formula": "Ba22B22C120H24O67Si120", "method": "Quenched from the melt with the learned potential PET-MAD, and partly relaxed in r²SCAN with the channel's inner planes held. The barriers use this stack's line-up, HSE06 edges for the channel, and dielectric-dependent PBE0 edges for the vibrating glass. The channel is two mirrored halves, whose backs are capped with hydrogen and face each other across a gap.", "check_against_measurements": {"summary": "Barriers for holes were compared with 18 photoemission values from three groups, mostly of simple oxides on GaN. A change of insulator within one group's values was 0.63 eV off, against 1.03 eV for predicting no change, but among the metal oxides alone it was hardly better than predicting no change. Barriers for electrons failed the same check (1.6 eV off, no better than no change), and oxynitrides, the interface's own dipole and the other properties are unchecked.", "properties": {"barrier for holes": {"bar": "missed, with an error in a change of 0.63 eV, where 0.5 was allowed and predicting no change gives 1.03", "least_change_taken_as_resolved": "0.65 eV"}}, "failed": {"barrier for electrons": "an error in a change of 1.63 eV, against a bar of 0.50 and 1.60 for predicting no change"}}, "known_limit": "Against 12 measured cases on GaN and SiC, ten of this method's conduction edges were within about 0.8 eV, as often high as low. MgO's was about 3 eV too low, and that of an oxide of Al and Ti 1.5 eV too high. So a change in the barrier for electrons between insulators was no better than predicting none.", "caveats": ["By our own rule, a cell is partly crystallised if its cations' strongest Bragg peak is over half a perfect crystal's. Glassy ones have 0.15 to 0.4 of it, and some lie between.", "The hybrid's gaps of these glasses can miss those of real films by about 2 eV either way. Silica's is 9.9 eV against a measured 8.9 (Afanas'ev and Stesmans, 2000), and MgO's barriers on GaN are 2.3 eV for holes and 0.1 for electrons, against a measured 1.2 and 2.8 (Supardan and colleagues, 2019)."], "quench_ps": 13.8, "partly_crystallised": false, "strongest_bragg_peak_of_the_cations": 0.173, "barriers_ev": {"electrons": 0.808, "holes": 2.008}, "r2scan_gap_at_one_k_point_ev": 2.287, "largest_force_left_ev_angstrom": 0.462, "structure_from_learned_potential": {"lattice_angstrom": [[9.228, 5.328, 0.0], [-9.228, 5.328, 0.0], [0.0, 0.0, 47.93]], "sites_fractional": [["Si", 0.9953, 0.4954, 0.5722], ["Si", 0.1735, 0.8397, 0.5715], ["Si", 0.999, 0.0014, 0.5704], ["Si", 0.1702, 0.3395, 0.57], ["Si", 0.3327, 0.6614, 0.5716], ["Si", 0.3377, 0.1742, 0.5704], ["Si", 0.5016, 0.4983, 0.57], ["Si", 0.6745, 0.8388, 0.5718], ["Si", 0.4957, 0.0004, 0.5729], ["Si", 0.659, 0.3348, 0.5726], ["Si", 0.8344, 0.6679, 0.5739], ["Si", 0.8371, 0.1737, 0.5714], ["C", 0.1655, 0.666, 0.5601], ["C", 0.3355, 0.0047, 0.5579], ["C", 0.1665, 0.1688, 0.559], ["C", 0.3363, 0.5014, 0.557], ["C", 0.501, 0.8338, 0.5607], ["C", 0.5007, 0.3349, 0.5561], ["C", 0.6689, 0.6698, 0.5591], ["C", 0.8348, 0.0055, 0.558], ["C", 0.6652, 0.1675, 0.5604], ["C", 0.8311, 0.4992, 0.5597], ["C", 0.0028, 0.8349, 0.5593], ["C", 0.0019, 0.3358, 0.5576], ["Si", 0.1659, 0.6661, 0.5197], ["Si", 0.3339, 0.001, 0.5189], ["Si", 0.1666, 0.1669, 0.5191], ["Si", 0.334, 0.5003, 0.5184], ["Si", 0.5003, 0.8333, 0.5199], ["Si", 0.5005, 0.3335, 0.5182], ["Si", 0.6673, 0.6673, 0.5195], ["Si", 0.8334, 0.001, 0.5189], ["Si", 0.6659, 0.1668, 0.5199], ["Si", 0.8325, 0.4998, 0.5199], ["Si", 0.0004, 0.8331, 0.5196], ["Si", 0.0001, 0.3338, 0.5187], ["C", 0.1667, 0.5, 0.5062], ["C", 0.3333, 0.8333, 0.5062], ["C", 0.1667, 1.0, 0.5062], ["C", 0.3333, 0.3333, 0.5062], ["C", 0.5, 0.6667, 0.5062], ["C", 0.5, 0.1667, 0.5062], ["C", 0.6667, 0.5, 0.5062], ["C", 0.8333, 0.8333, 0.5062], ["C", 0.6667, 1.0, 0.5062], ["C", 0.8333, 0.3333, 0.5062], ["C", 0.0, 0.6667, 0.5062], ["C", 0.0, 0.1667, 0.5062], ["Si", 0.1667, 0.5, 0.4667], ["Si", 0.3333, 0.8333, 0.4667], ["Si", 0.1667, 1.0, 0.4667], ["Si", 0.3333, 0.3333, 0.4667], ["Si", 0.5, 0.6667, 0.4667], ["Si", 0.5, 0.1667, 0.4667], ["Si", 0.6667, 0.5, 0.4667], ["Si", 0.8333, 0.8333, 0.4667], ["Si", 0.6667, 1.0, 0.4667], ["Si", 0.8333, 0.3333, 0.4667], ["Si", 0.0, 0.6667, 0.4667], ["Si", 0.0, 0.1667, 0.4667], ["C", 0.1667, 0.6667, 0.4535], ["C", 0.3333, 0.0, 0.4535], ["C", 0.1667, 0.1667, 0.4535], ["C", 0.3333, 0.5, 0.4535], ["C", 0.5, 0.8333, 0.4535], ["C", 0.5, 0.3333, 0.4535], ["C", 0.6667, 0.6667, 0.4535], ["C", 0.8333, 0.0, 0.4535], ["C", 0.6667, 0.1667, 0.4535], ["C", 0.8333, 0.5, 0.4535], ["C", 0.0, 0.8333, 0.4535], ["C", 0.0, 0.3333, 0.4535], ["Si", 0.1667, 0.6667, 0.4141], ["Si", 0.3333, 0.0, 0.4141], ["Si", 0.1667, 0.1667, 0.4141], ["Si", 0.3333, 0.5, 0.4141], ["Si", 0.5, 0.8333, 0.4141], ["Si", 0.5, 0.3333, 0.4141], ["Si", 0.6667, 0.6667, 0.4141], ["Si", 0.8333, 0.0, 0.4141], ["Si", 0.6667, 0.1667, 0.4141], ["Si", 0.8333, 0.5, 0.4141], ["Si", 0.0, 0.8333, 0.4141], ["Si", 0.0, 0.3333, 0.4141], ["C", 1.0, 0.5, 0.4011], ["C", 0.1667, 0.8333, 0.4011], ["C", 0.0, 0.0, 0.4011], ["C", 0.1667, 0.3333, 0.4011], ["C", 0.3333, 0.6667, 0.4011], ["C", 0.3333, 0.1667, 0.4011], ["C", 0.5, 0.5, 0.4011], ["C", 0.6667, 0.8333, 0.4011], ["C", 0.5, 1.0, 0.4011], ["C", 0.6667, 0.3333, 0.4011], ["C", 0.8333, 0.6667, 0.4011], ["C", 0.8333, 0.1667, 0.4011], ["Si", 1.0, 0.5, 0.3616], ["Si", 0.1667, 0.8333, 0.3616], ["Si", 0.0, 0.0, 0.3616], ["Si", 0.1667, 0.3333, 0.3616], ["Si", 0.3333, 0.6667, 0.3616], ["Si", 0.3333, 0.1667, 0.3616], ["Si", 0.5, 0.5, 0.3616], ["Si", 0.6667, 0.8333, 0.3616], ["Si", 0.5, 1.0, 0.3616], ["Si", 0.6667, 0.3333, 0.3616], ["Si", 0.8333, 0.6667, 0.3616], ["Si", 0.8333, 0.1667, 0.3616], ["C", 0.1667, 0.6667, 0.3485], ["C", 0.3333, 0.0, 0.3485], ["C", 0.1667, 0.1667, 0.3485], ["C", 0.3333, 0.5, 0.3485], ["C", 0.5, 0.8333, 0.3485], ["C", 0.5, 0.3333, 0.3485], ["C", 0.6667, 0.6667, 0.3485], ["C", 0.8333, 0.0, 0.3485], ["C", 0.6667, 0.1667, 0.3485], ["C", 0.8333, 0.5, 0.3485], ["C", 0.0, 0.8333, 0.3485], ["C", 0.0, 0.3333, 0.3485], ["H", 0.1667, 0.6667, 0.3261], ["H", 0.3333, 0.0, 0.3261], ["H", 0.1667, 0.1667, 0.3261], ["H", 0.3333, 0.5, 0.3261], ["H", 0.5, 0.8333, 0.3261], ["H", 0.5, 0.3333, 0.3261], ["H", 0.6667, 0.6667, 0.3261], ["H", 0.8333, 0.0, 0.3261], ["H", 0.6667, 0.1667, 0.3261], ["H", 0.8333, 0.5, 0.3261], ["H", 0.0, 0.8333, 0.3261], ["H", 0.0, 0.3333, 0.3261], ["Si", 0.9945, 0.5007, 0.9972], ["Si", 0.1697, 0.8432, 0.9986], ["Si", 0.9951, 0.0042, 0.9997], ["Si", 0.1766, 0.3424, 0.9991], ["Si", 0.3337, 0.6715, 0.9982], ["Si", 0.333, 0.1658, 0.9999], ["Si", 0.4998, 0.5034, 0.0009], ["Si", 0.6723, 0.8409, 0.0009], ["Si", 0.5054, 0.0056, 0.0005], ["Si", 0.6639, 0.3277, 0.0014], ["Si", 0.8339, 0.6704, 0.9981], ["Si", 0.8372, 0.1663, 0.0001], ["C", 0.1645, 0.6709, 0.0108], ["C", 0.337, 0.003, 0.0132], ["C", 0.1676, 0.1699, 0.0119], ["C", 0.3358, 0.5067, 0.0137], ["C", 0.501, 0.8367, 0.0124], ["C", 0.4987, 0.3337, 0.0128], ["C", 0.6676, 0.6698, 0.0126], ["C", 0.8348, 0.0033, 0.0152], ["C", 0.671, 0.1674, 0.0141], ["C", 0.8296, 0.5001, 0.0123], ["C", 0.0012, 0.8381, 0.012], ["C", 0.0045, 0.3374, 0.0113], ["Si", 0.166, 0.6674, 0.0513], ["Si", 0.3337, 0.0, 0.0526], ["Si", 0.1665, 0.1672, 0.052], ["Si", 0.3334, 0.5014, 0.0526], ["Si", 0.4999, 0.8337, 0.0522], ["Si", 0.4995, 0.3333, 0.0525], ["Si", 0.6671, 0.6673, 0.0522], ["Si", 0.8337, 0.0006, 0.0533], ["Si", 0.6677, 0.1665, 0.053], ["Si", 0.833, 0.5003, 0.0519], ["Si", 0.0001, 0.8339, 0.0519], ["Si", 0.0012, 0.3344, 0.0516], ["C", 0.1667, 0.5, 0.0656], ["C", 0.3333, 0.8333, 0.0656], ["C", 0.1667, 1.0, 0.0656], ["C", 0.3333, 0.3333, 0.0656], ["C", 0.5, 0.6667, 0.0656], ["C", 0.5, 0.1667, 0.0656], ["C", 0.6667, 0.5, 0.0656], ["C", 0.8333, 0.8333, 0.0656], ["C", 0.6667, 1.0, 0.0656], ["C", 0.8333, 0.3333, 0.0656], ["C", 0.0, 0.6667, 0.0656], ["C", 0.0, 0.1667, 0.0656], ["Si", 0.1667, 0.5, 0.1051], ["Si", 0.3333, 0.8333, 0.1051], ["Si", 0.1667, 1.0, 0.1051], ["Si", 0.3333, 0.3333, 0.1051], ["Si", 0.5, 0.6667, 0.1051], ["Si", 0.5, 0.1667, 0.1051], ["Si", 0.6667, 0.5, 0.1051], ["Si", 0.8333, 0.8333, 0.1051], ["Si", 0.6667, 1.0, 0.1051], ["Si", 0.8333, 0.3333, 0.1051], ["Si", 0.0, 0.6667, 0.1051], ["Si", 0.0, 0.1667, 0.1051], ["C", 0.1667, 0.6667, 0.1182], ["C", 0.3333, 0.0, 0.1182], ["C", 0.1667, 0.1667, 0.1182], ["C", 0.3333, 0.5, 0.1182], ["C", 0.5, 0.8333, 0.1182], ["C", 0.5, 0.3333, 0.1182], ["C", 0.6667, 0.6667, 0.1182], ["C", 0.8333, 0.0, 0.1182], ["C", 0.6667, 0.1667, 0.1182], ["C", 0.8333, 0.5, 0.1182], ["C", 0.0, 0.8333, 0.1182], ["C", 0.0, 0.3333, 0.1182], ["Si", 0.1667, 0.6667, 0.1576], ["Si", 0.3333, 0.0, 0.1576], ["Si", 0.1667, 0.1667, 0.1576], ["Si", 0.3333, 0.5, 0.1576], ["Si", 0.5, 0.8333, 0.1576], ["Si", 0.5, 0.3333, 0.1576], ["Si", 0.6667, 0.6667, 0.1576], ["Si", 0.8333, 0.0, 0.1576], ["Si", 0.6667, 0.1667, 0.1576], ["Si", 0.8333, 0.5, 0.1576], ["Si", 0.0, 0.8333, 0.1576], ["Si", 0.0, 0.3333, 0.1576], ["C", 1.0, 0.5, 0.1706], ["C", 0.1667, 0.8333, 0.1706], ["C", 0.0, 0.0, 0.1706], ["C", 0.1667, 0.3333, 0.1706], ["C", 0.3333, 0.6667, 0.1706], ["C", 0.3333, 0.1667, 0.1706], ["C", 0.5, 0.5, 0.1706], ["C", 0.6667, 0.8333, 0.1706], ["C", 0.5, 1.0, 0.1706], ["C", 0.6667, 0.3333, 0.1706], ["C", 0.8333, 0.6667, 0.1706], ["C", 0.8333, 0.1667, 0.1706], ["Si", 1.0, 0.5, 0.2101], ["Si", 0.1667, 0.8333, 0.2101], ["Si", 0.0, 0.0, 0.2101], ["Si", 0.1667, 0.3333, 0.2101], ["Si", 0.3333, 0.6667, 0.2101], ["Si", 0.3333, 0.1667, 0.2101], ["Si", 0.5, 0.5, 0.2101], ["Si", 0.6667, 0.8333, 0.2101], ["Si", 0.5, 1.0, 0.2101], ["Si", 0.6667, 0.3333, 0.2101], ["Si", 0.8333, 0.6667, 0.2101], ["Si", 0.8333, 0.1667, 0.2101], ["C", 0.1667, 0.6667, 0.2233], ["C", 0.3333, 0.0, 0.2233], ["C", 0.1667, 0.1667, 0.2233], ["C", 0.3333, 0.5, 0.2233], ["C", 0.5, 0.8333, 0.2233], ["C", 0.5, 0.3333, 0.2233], ["C", 0.6667, 0.6667, 0.2233], ["C", 0.8333, 0.0, 0.2233], ["C", 0.6667, 0.1667, 0.2233], ["C", 0.8333, 0.5, 0.2233], ["C", 0.0, 0.8333, 0.2233], ["C", 0.0, 0.3333, 0.2233], ["H", 0.1667, 0.6667, 0.2456], ["H", 0.3333, 0.0, 0.2456], ["H", 0.1667, 0.1667, 0.2456], ["H", 0.3333, 0.5, 0.2456], ["H", 0.5, 0.8333, 0.2456], ["H", 0.5, 0.3333, 0.2456], ["H", 0.6667, 0.6667, 0.2456], ["H", 0.8333, 0.0, 0.2456], ["H", 0.6667, 0.1667, 0.2456], ["H", 0.8333, 0.5, 0.2456], ["H", 0.0, 0.8333, 0.2456], ["H", 0.0, 0.3333, 0.2456], ["O", 0.4782, 0.2795, 0.8373], ["Ba", 0.9642, 0.86, 0.9225], ["O", 0.8548, 0.1991, 0.6058], ["O", 0.3653, 0.4949, 0.9251], ["Ba", 0.1932, 0.2018, 0.6487], ["O", 0.2599, 0.3701, 0.8542], ["O", 0.6415, 0.2882, 0.9674], ["O", 0.5379, 0.1488, 0.7482], ["O", 0.3249, 0.967, 0.6482], ["O", 0.7598, 0.6598, 0.7809], ["O", 0.4764, 0.7864, 0.684], ["B", 0.6198, 0.248, 0.7259], ["O", 0.3361, 0.1819, 0.759], ["O", 0.7151, 0.4776, 0.8174], ["Ba", 0.4052, 0.7433, 0.7743], ["B", 0.6575, 0.6627, 0.8753], ["O", 0.2059, 0.861, 0.6055], ["O", 0.1976, 0.985, 0.811], ["O", 0.857, 0.9192, 0.6471], ["B", 0.1638, 0.4377, 0.7541], ["O", 0.058, 0.3022, 0.7422], ["O", 0.9674, 0.0111, 0.966], ["O", 0.7833, 0.0249, 0.8404], ["B", 0.5936, 0.1608, 0.9514], ["O", 0.9319, 0.3263, 0.6487], ["O", 0.1822, 0.3644, 0.6042], ["B", 0.9268, 0.3307, 0.621], ["B", 0.8515, 0.1046, 0.8153], ["Ba", 0.972, 0.4727, 0.8142], ["O", 0.2177, 0.369, 0.9647], ["Ba", 0.4248, 0.4167, 0.7289], ["O", 0.819, 0.2033, 0.8056], ["B", 0.5608, 0.3881, 0.8213], ["Ba", 0.1658, 0.5408, 0.6866], ["O", 0.59, 0.6799, 0.7106], ["B", 0.2593, 0.0182, 0.95], ["Ba", 0.5247, 0.8286, 0.9275], ["O", 0.5215, 0.4588, 0.799], ["Ba", 0.3553, 0.9358, 0.702], ["B", 0.6751, 0.548, 0.7961], ["O", 0.3386, 0.6734, 0.9646], ["Ba", 0.7426, 0.0508, 0.6715], ["O", 0.9731, 0.4905, 0.964], ["B", 0.8305, 0.0099, 0.9554], ["Ba", 0.3531, 0.6459, 0.8477], ["O", 0.3269, 0.1475, 0.9653], ["Ba", 0.7749, 0.0931, 0.7546], ["O", 0.3554, 0.2017, 0.604], ["O", 0.6352, 0.6724, 0.8498], ["O", 0.0899, 0.2581, 0.8912], ["B", 0.0582, 0.2297, 0.7164], ["O", 0.9805, 0.4636, 0.6065], ["O", 0.9811, 0.9977, 0.6048], ["O", 0.1792, 0.2877, 0.7003], ["Ba", 0.756, 0.4818, 0.9304], ["B", 0.3371, 0.9444, 0.6215], ["B", 0.0879, 0.7211, 0.8827], ["O", 0.8159, 0.9951, 0.9261], ["O", 0.5525, 0.8735, 0.8183], ["B", 0.3561, 0.4615, 0.9525], ["O", 0.1852, 0.8833, 0.9641], ["O", 0.8322, 0.1406, 0.9662], ["O", 0.2514, 0.0239, 0.9221], ["Ba", 0.3438, 0.9876, 0.8586], ["O", 0.6783, 0.6538, 0.9008], ["O", 0.4679, 0.9891, 0.6071], ["B", 0.849, 0.9226, 0.6194], ["O", 0.4729, 0.3401, 0.6448], ["Ba", 0.0117, 0.7726, 0.6484], ["O", 0.2608, 0.542, 0.7367], ["B", 0.1313, 0.3402, 0.8671], ["O", 0.9418, 0.0681, 0.802], ["O", 0.052, 0.3995, 0.8569], ["O", 0.0676, 0.8218, 0.8678], ["Ba", 0.2281, 0.2439, 0.8042], ["B", 0.2662, 0.496, 0.6191], ["Ba", 0.8139, 0.1633, 0.8903], ["O", 0.5651, 0.927, 0.8673], ["O", 0.2851, 0.4862, 0.6461], ["B", 0.2452, 0.9056, 0.7973], ["O", 0.9301, 0.1107, 0.7102], ["B", 0.628, 0.939, 0.8417], ["O", 0.6989, 0.8722, 0.9674], ["Ba", 0.5852, 0.6426, 0.6505], ["O", 0.2233, 0.7289, 0.8813], ["O", 0.2119, 0.7688, 0.8048], ["Ba", 0.1318, 0.5162, 0.9251], ["Ba", 0.8469, 0.6761, 0.7216], ["O", 0.8342, 0.6757, 0.9647], ["O", 0.6143, 0.1715, 0.9238], ["O", 0.4937, 0.4707, 0.6034], ["Ba", 0.3364, 0.2804, 0.8992], ["O", 0.9797, 0.621, 0.8993], ["O", 0.7122, 0.8625, 0.606], ["Ba", 0.7038, 0.3668, 0.663], ["O", 0.5187, 0.0269, 0.9655], ["O", 0.6221, 0.3319, 0.606], ["B", 0.4053, 0.1086, 0.7618], ["O", 0.6603, 0.1842, 0.7059], ["Ba", 0.9157, 0.8373, 0.8252], ["B", 0.4869, 0.3356, 0.616], ["O", 0.4834, 0.4943, 0.9664], ["O", 0.7819, 0.6108, 0.6733], ["O", 0.1004, 0.7362, 0.6983], ["O", 0.553, 0.8686, 0.7304], ["O", 0.6514, 0.3867, 0.7249], ["O", 0.324, 0.6298, 0.6055], ["B", 0.5391, 0.7751, 0.7089], ["O", 0.1694, 0.4546, 0.7823], ["O", 0.3479, 0.9703, 0.7745], ["O", 0.8375, 0.6751, 0.6069]]}, "structure_after_r2scan": {"lattice_angstrom": [[9.228, 5.328, 0.0], [-9.228, 5.328, 0.0], [0.0, 0.0, 47.93]], "sites_fractional": [["Si", 0.9956, 0.4948, 0.5722], ["Si", 0.173, 0.8389, 0.5715], ["Si", 0.9998, 0.0005, 0.571], ["Si", 0.1697, 0.3378, 0.5706], ["Si", 0.3319, 0.6592, 0.5726], ["Si", 0.3371, 0.1719, 0.5699], ["Si", 0.5008, 0.4966, 0.5702], ["Si", 0.6732, 0.8359, 0.5734], ["Si", 0.4948, 0.9984, 0.5731], ["Si", 0.659, 0.3338, 0.5728], ["Si", 0.8353, 0.6747, 0.5727], ["Si", 0.8359, 0.1713, 0.5716], ["C", 0.1656, 0.6652, 0.5604], ["C", 0.3352, 0.003, 0.5578], ["C", 0.1663, 0.1682, 0.5591], ["C", 0.3357, 0.5002, 0.5575], ["C", 0.5005, 0.8321, 0.5615], ["C", 0.5009, 0.334, 0.5561], ["C", 0.667, 0.6684, 0.5589], ["C", 0.8338, 0.0034, 0.5587], ["C", 0.6647, 0.1666, 0.5606], ["C", 0.8315, 0.5019, 0.5607], ["C", 0.0042, 0.8356, 0.5585], ["C", 0.0013, 0.3346, 0.5579], ["Si", 0.1661, 0.6659, 0.5198], ["Si", 0.3339, 0.0007, 0.5189], ["Si", 0.1663, 0.1668, 0.5192], ["Si", 0.3339, 0.5001, 0.5187], ["Si", 0.5004, 0.8328, 0.5202], ["Si", 0.5005, 0.3334, 0.5182], ["Si", 0.6666, 0.667, 0.5195], ["Si", 0.833, 0.0005, 0.5193], ["Si", 0.6656, 0.1663, 0.52], ["Si", 0.8326, 0.5004, 0.52], ["Si", 0.0009, 0.8335, 0.5193], ["Si", 0.0002, 0.3334, 0.5189], ["C", 0.1667, 0.5, 0.5062], ["C", 0.3333, 0.8333, 0.5062], ["C", 0.1667, 1.0, 0.5062], ["C", 0.3333, 0.3333, 0.5062], ["C", 0.5, 0.6667, 0.5062], ["C", 0.5, 0.1667, 0.5062], ["C", 0.6667, 0.5, 0.5062], ["C", 0.8333, 0.8333, 0.5062], ["C", 0.6667, 1.0, 0.5062], ["C", 0.8333, 0.3333, 0.5062], ["C", 0.0, 0.6667, 0.5062], ["C", 0.0, 0.1667, 0.5062], ["Si", 0.1667, 0.5, 0.4667], ["Si", 0.3333, 0.8333, 0.4667], ["Si", 0.1667, 1.0, 0.4667], ["Si", 0.3333, 0.3333, 0.4667], ["Si", 0.5, 0.6667, 0.4667], ["Si", 0.5, 0.1667, 0.4667], ["Si", 0.6667, 0.5, 0.4667], ["Si", 0.8333, 0.8333, 0.4667], ["Si", 0.6667, 1.0, 0.4667], ["Si", 0.8333, 0.3333, 0.4667], ["Si", 0.0, 0.6667, 0.4667], ["Si", 0.0, 0.1667, 0.4667], ["C", 0.1667, 0.6667, 0.4535], ["C", 0.3333, 0.0, 0.4535], ["C", 0.1667, 0.1667, 0.4535], ["C", 0.3333, 0.5, 0.4535], ["C", 0.5, 0.8333, 0.4535], ["C", 0.5, 0.3333, 0.4535], ["C", 0.6667, 0.6667, 0.4535], ["C", 0.8333, 0.0, 0.4535], ["C", 0.6667, 0.1667, 0.4535], ["C", 0.8333, 0.5, 0.4535], ["C", 0.0, 0.8333, 0.4535], ["C", 0.0, 0.3333, 0.4535], ["Si", 0.1667, 0.6667, 0.4141], ["Si", 0.3333, 0.0, 0.4141], ["Si", 0.1667, 0.1667, 0.4141], ["Si", 0.3333, 0.5, 0.4141], ["Si", 0.5, 0.8333, 0.4141], ["Si", 0.5, 0.3333, 0.4141], ["Si", 0.6667, 0.6667, 0.4141], ["Si", 0.8333, 0.0, 0.4141], ["Si", 0.6667, 0.1667, 0.4141], ["Si", 0.8333, 0.5, 0.4141], ["Si", 0.0, 0.8333, 0.4141], ["Si", 0.0, 0.3333, 0.4141], ["C", 1.0, 0.5, 0.4011], ["C", 0.1667, 0.8333, 0.4011], ["C", 0.0, 0.0, 0.4011], ["C", 0.1667, 0.3333, 0.4011], ["C", 0.3333, 0.6667, 0.4011], ["C", 0.3333, 0.1667, 0.4011], ["C", 0.5, 0.5, 0.4011], ["C", 0.6667, 0.8333, 0.4011], ["C", 0.5, 1.0, 0.4011], ["C", 0.6667, 0.3333, 0.4011], ["C", 0.8333, 0.6667, 0.4011], ["C", 0.8333, 0.1667, 0.4011], ["Si", 1.0, 0.5, 0.3616], ["Si", 0.1667, 0.8333, 0.3616], ["Si", 0.0, 0.0, 0.3616], ["Si", 0.1667, 0.3333, 0.3616], ["Si", 0.3333, 0.6667, 0.3616], ["Si", 0.3333, 0.1667, 0.3616], ["Si", 0.5, 0.5, 0.3616], ["Si", 0.6667, 0.8333, 0.3616], ["Si", 0.5, 1.0, 0.3616], ["Si", 0.6667, 0.3333, 0.3616], ["Si", 0.8333, 0.6667, 0.3616], ["Si", 0.8333, 0.1667, 0.3616], ["C", 0.1667, 0.6667, 0.3485], ["C", 0.3333, 0.0, 0.3485], ["C", 0.1667, 0.1667, 0.3485], ["C", 0.3333, 0.5, 0.3485], ["C", 0.5, 0.8333, 0.3485], ["C", 0.5, 0.3333, 0.3485], ["C", 0.6667, 0.6667, 0.3485], ["C", 0.8333, 0.0, 0.3485], ["C", 0.6667, 0.1667, 0.3485], ["C", 0.8333, 0.5, 0.3485], ["C", 0.0, 0.8333, 0.3485], ["C", 0.0, 0.3333, 0.3485], ["H", 0.1667, 0.6667, 0.3261], ["H", 0.3333, 0.0, 0.3261], ["H", 0.1667, 0.1667, 0.3261], ["H", 0.3333, 0.5, 0.3261], ["H", 0.5, 0.8333, 0.3261], ["H", 0.5, 0.3333, 0.3261], ["H", 0.6667, 0.6667, 0.3261], ["H", 0.8333, 0.0, 0.3261], ["H", 0.6667, 0.1667, 0.3261], ["H", 0.8333, 0.5, 0.3261], ["H", 0.0, 0.8333, 0.3261], ["H", 0.0, 0.3333, 0.3261], ["Si", 0.9929, 0.4985, 0.9978], ["Si", 0.1676, 0.8391, 0.9994], ["Si", 0.9936, 0.0013, 0.0], ["Si", 0.1746, 0.339, 0.9996], ["Si", 0.3311, 0.6668, 0.9987], ["Si", 0.3307, 0.1622, 0.9998], ["Si", 0.4981, 0.5012, 0.0011], ["Si", 0.6707, 0.8383, 0.0013], ["Si", 0.5034, 0.0023, 0.0008], ["Si", 0.6628, 0.3249, 0.0016], ["Si", 0.8317, 0.6669, 0.9985], ["Si", 0.8356, 0.1641, 0.0004], ["C", 0.1634, 0.6681, 0.0112], ["C", 0.3355, 0.0006, 0.0134], ["C", 0.1663, 0.167, 0.0119], ["C", 0.3342, 0.5032, 0.014], ["C", 0.4991, 0.8336, 0.0124], ["C", 0.4972, 0.3314, 0.0124], ["C", 0.666, 0.6674, 0.0127], ["C", 0.8337, 0.0013, 0.0154], ["C", 0.6695, 0.1648, 0.0143], ["C", 0.828, 0.4975, 0.0126], ["C", 0.9994, 0.8353, 0.0121], ["C", 0.0032, 0.3351, 0.0115], ["Si", 0.1657, 0.6669, 0.0515], ["Si", 0.3336, 0.9998, 0.0526], ["Si", 0.1663, 0.1666, 0.0521], ["Si", 0.3332, 0.5008, 0.0527], ["Si", 0.4995, 0.8332, 0.0522], ["Si", 0.4992, 0.3328, 0.0524], ["Si", 0.6666, 0.6667, 0.0523], ["Si", 0.8335, 0.0003, 0.0534], ["Si", 0.6676, 0.166, 0.053], ["Si", 0.8324, 0.4997, 0.052], ["Si", 0.9996, 0.8334, 0.0519], ["Si", 0.0009, 0.3338, 0.0517], ["C", 0.1667, 0.5, 0.0656], ["C", 0.3333, 0.8333, 0.0656], ["C", 0.1667, 1.0, 0.0656], ["C", 0.3333, 0.3333, 0.0656], ["C", 0.5, 0.6667, 0.0656], ["C", 0.5, 0.1667, 0.0656], ["C", 0.6667, 0.5, 0.0656], ["C", 0.8333, 0.8333, 0.0656], ["C", 0.6667, 1.0, 0.0656], ["C", 0.8333, 0.3333, 0.0656], ["C", 0.0, 0.6667, 0.0656], ["C", 0.0, 0.1667, 0.0656], ["Si", 0.1667, 0.5, 0.1051], ["Si", 0.3333, 0.8333, 0.1051], ["Si", 0.1667, 1.0, 0.1051], ["Si", 0.3333, 0.3333, 0.1051], ["Si", 0.5, 0.6667, 0.1051], ["Si", 0.5, 0.1667, 0.1051], ["Si", 0.6667, 0.5, 0.1051], ["Si", 0.8333, 0.8333, 0.1051], ["Si", 0.6667, 1.0, 0.1051], ["Si", 0.8333, 0.3333, 0.1051], ["Si", 0.0, 0.6667, 0.1051], ["Si", 0.0, 0.1667, 0.1051], ["C", 0.1667, 0.6667, 0.1182], ["C", 0.3333, 0.0, 0.1182], ["C", 0.1667, 0.1667, 0.1182], ["C", 0.3333, 0.5, 0.1182], ["C", 0.5, 0.8333, 0.1182], ["C", 0.5, 0.3333, 0.1182], ["C", 0.6667, 0.6667, 0.1182], ["C", 0.8333, 0.0, 0.1182], ["C", 0.6667, 0.1667, 0.1182], ["C", 0.8333, 0.5, 0.1182], ["C", 0.0, 0.8333, 0.1182], ["C", 0.0, 0.3333, 0.1182], ["Si", 0.1667, 0.6667, 0.1576], ["Si", 0.3333, 0.0, 0.1576], ["Si", 0.1667, 0.1667, 0.1576], ["Si", 0.3333, 0.5, 0.1576], ["Si", 0.5, 0.8333, 0.1576], ["Si", 0.5, 0.3333, 0.1576], ["Si", 0.6667, 0.6667, 0.1576], ["Si", 0.8333, 0.0, 0.1576], ["Si", 0.6667, 0.1667, 0.1576], ["Si", 0.8333, 0.5, 0.1576], ["Si", 0.0, 0.8333, 0.1576], ["Si", 0.0, 0.3333, 0.1576], ["C", 1.0, 0.5, 0.1706], ["C", 0.1667, 0.8333, 0.1706], ["C", 0.0, 0.0, 0.1706], ["C", 0.1667, 0.3333, 0.1706], ["C", 0.3333, 0.6667, 0.1706], ["C", 0.3333, 0.1667, 0.1706], ["C", 0.5, 0.5, 0.1706], ["C", 0.6667, 0.8333, 0.1706], ["C", 0.5, 1.0, 0.1706], ["C", 0.6667, 0.3333, 0.1706], ["C", 0.8333, 0.6667, 0.1706], ["C", 0.8333, 0.1667, 0.1706], ["Si", 1.0, 0.5, 0.2101], ["Si", 0.1667, 0.8333, 0.2101], ["Si", 0.0, 0.0, 0.2101], ["Si", 0.1667, 0.3333, 0.2101], ["Si", 0.3333, 0.6667, 0.2101], ["Si", 0.3333, 0.1667, 0.2101], ["Si", 0.5, 0.5, 0.2101], ["Si", 0.6667, 0.8333, 0.2101], ["Si", 0.5, 1.0, 0.2101], ["Si", 0.6667, 0.3333, 0.2101], ["Si", 0.8333, 0.6667, 0.2101], ["Si", 0.8333, 0.1667, 0.2101], ["C", 0.1667, 0.6667, 0.2233], ["C", 0.3333, 0.0, 0.2233], ["C", 0.1667, 0.1667, 0.2233], ["C", 0.3333, 0.5, 0.2233], ["C", 0.5, 0.8333, 0.2233], ["C", 0.5, 0.3333, 0.2233], ["C", 0.6667, 0.6667, 0.2233], ["C", 0.8333, 0.0, 0.2233], ["C", 0.6667, 0.1667, 0.2233], ["C", 0.8333, 0.5, 0.2233], ["C", 0.0, 0.8333, 0.2233], ["C", 0.0, 0.3333, 0.2233], ["H", 0.1667, 0.6667, 0.2456], ["H", 0.3333, 0.0, 0.2456], ["H", 0.1667, 0.1667, 0.2456], ["H", 0.3333, 0.5, 0.2456], ["H", 0.5, 0.8333, 0.2456], ["H", 0.5, 0.3333, 0.2456], ["H", 0.6667, 0.6667, 0.2456], ["H", 0.8333, 0.0, 0.2456], ["H", 0.6667, 0.1667, 0.2456], ["H", 0.8333, 0.5, 0.2456], ["H", 0.0, 0.8333, 0.2456], ["H", 0.0, 0.3333, 0.2456], ["O", 0.4717, 0.2523, 0.8516], ["Ba", 0.9576, 0.8499, 0.9244], ["O", 0.8518, 0.1979, 0.6061], ["O", 0.3589, 0.4889, 0.9249], ["Ba", 0.1882, 0.1674, 0.6463], ["O", 0.2357, 0.3273, 0.8549], ["O", 0.6387, 0.2819, 0.9677], ["O", 0.4929, 0.0744, 0.7447], ["O", 0.3224, 0.9517, 0.649], ["O", 0.7303, 0.5743, 0.7834], ["O", 0.5443, 0.7906, 0.6852], ["B", 0.5976, 0.1802, 0.7255], ["O", 0.3344, 0.1553, 0.7638], ["O", 0.6975, 0.4291, 0.8259], ["Ba", 0.3623, 0.7009, 0.7757], ["B", 0.6507, 0.6578, 0.8769], ["O", 0.2023, 0.859, 0.6058], ["O", 0.1929, 0.9537, 0.8154], ["O", 0.8671, 0.8623, 0.6464], ["B", 0.1541, 0.3825, 0.7548], ["O", 0.0689, 0.2396, 0.7436], ["O", 0.9661, 0.0085, 0.9662], ["O", 0.7455, 0.9871, 0.8399], ["B", 0.5904, 0.1539, 0.9517], ["O", 0.9206, 0.3235, 0.6488], ["O", 0.1807, 0.3587, 0.6051], ["B", 0.9208, 0.3294, 0.6209], ["B", 0.8168, 0.0466, 0.8137], ["Ba", 0.9386, 0.4135, 0.811], ["O", 0.2156, 0.3634, 0.9651], ["Ba", 0.4293, 0.3853, 0.7329], ["O", 0.7912, 0.1434, 0.8003], ["B", 0.5441, 0.3458, 0.8322], ["Ba", 0.1194, 0.4601, 0.6887], ["O", 0.6108, 0.6424, 0.712], ["B", 0.2576, 0.007, 0.9504], ["Ba", 0.5188, 0.8077, 0.9288], ["O", 0.4985, 0.3989, 0.8083], ["Ba", 0.3637, 0.8744, 0.7004], ["B", 0.6497, 0.4802, 0.8022], ["O", 0.3321, 0.6591, 0.9651], ["Ba", 0.7648, 0.0191, 0.6629], ["O", 0.9685, 0.4883, 0.9648], ["B", 0.8282, 0.0073, 0.9556], ["Ba", 0.3307, 0.6035, 0.8518], ["O", 0.3221, 0.139, 0.965], ["Ba", 0.7697, 0.0312, 0.7507], ["O", 0.3569, 0.1964, 0.6036], ["O", 0.6223, 0.6443, 0.8513], ["O", 0.0697, 0.2363, 0.8928], ["B", 0.071, 0.1818, 0.716], ["O", 0.9786, 0.464, 0.6069], ["O", 0.9834, 0.9849, 0.605], ["O", 0.1968, 0.2383, 0.7015], ["Ba", 0.7304, 0.473, 0.9307], ["B", 0.3335, 0.9367, 0.6216], ["B", 0.0574, 0.6815, 0.8835], ["O", 0.8132, 0.9913, 0.9264], ["O", 0.5069, 0.827, 0.8207], ["B", 0.3521, 0.4608, 0.9528], ["O", 0.182, 0.8749, 0.9648], ["O", 0.8301, 0.1378, 0.9665], ["O", 0.2513, 0.0068, 0.9222], ["Ba", 0.3249, 0.959, 0.8661], ["O", 0.6752, 0.6696, 0.9027], ["O", 0.4655, 0.9861, 0.6074], ["B", 0.8537, 0.8572, 0.6174], ["O", 0.4662, 0.3274, 0.6446], ["Ba", 0.0099, 0.7017, 0.6481], ["O", 0.2444, 0.4913, 0.7375], ["B", 0.106, 0.3, 0.8669], ["O", 0.9078, 0.0015, 0.8038], ["O", 0.0234, 0.3492, 0.854], ["O", 0.0439, 0.7925, 0.8711], ["Ba", 0.1963, 0.1958, 0.8062], ["B", 0.2629, 0.4901, 0.6203], ["Ba", 0.7914, 0.1414, 0.8894], ["O", 0.5377, 0.8881, 0.8692], ["O", 0.2776, 0.4795, 0.6476], ["B", 0.2097, 0.863, 0.7981], ["O", 0.9387, 0.0834, 0.7061], ["B", 0.5927, 0.8989, 0.8427], ["O", 0.698, 0.8693, 0.9678], ["Ba", 0.5939, 0.6135, 0.6525], ["O", 0.1914, 0.6868, 0.8818], ["O", 0.1433, 0.7166, 0.8018], ["Ba", 0.1068, 0.4824, 0.9262], ["Ba", 0.8416, 0.6095, 0.7211], ["O", 0.8289, 0.669, 0.9651], ["O", 0.6088, 0.1653, 0.924], ["O", 0.4933, 0.4664, 0.6038], ["Ba", 0.3195, 0.2604, 0.9023], ["O", 0.9462, 0.577, 0.8987], ["O", 0.7117, 0.8465, 0.6074], ["Ba", 0.6588, 0.2892, 0.6638], ["O", 0.5155, 0.0206, 0.9657], ["O", 0.6242, 0.3318, 0.6064], ["B", 0.3774, 0.0593, 0.762], ["O", 0.6543, 0.1209, 0.7078], ["Ba", 0.9053, 0.776, 0.8256], ["B", 0.4856, 0.3305, 0.6157], ["O", 0.4809, 0.4943, 0.9664], ["O", 0.7787, 0.5418, 0.6729], ["O", 0.1002, 0.6799, 0.6984], ["O", 0.5354, 0.7957, 0.7348], ["O", 0.6312, 0.3198, 0.7247], ["O", 0.3194, 0.6241, 0.6066], ["B", 0.5641, 0.7412, 0.7109], ["O", 0.1484, 0.403, 0.7827], ["O", 0.3064, 0.9201, 0.7744], ["O", 0.844, 0.7127, 0.6062]]}, "definitions": "The barrier for holes is the channel's valence edge less the insulator's, and that for electrons is the insulator's conduction edge less the channel's. By our own rule, the glass's valence edge passes over one filled level for every 20 anions, which in oxides usually puts it 0.2 to 0.7 eV under the highest, and with nitrogen can put it further. Its conduction edge passes over up to as many empty levels that are spread over fewer than ten atoms.", "run_times": ["r²SCAN and HSE06 on the channel's crystal (8 atoms): 8 s on 16 vCPUs (Intel Xeon).", "melt, quench and vibrations of the glass with PET-MAD, 6 runs (108 atoms): 2,261 to 2,433 s each on 4 vCPUs (AMD EPYC).", "r²SCAN relaxation of the glass in the DFT code, 6 runs (108 atoms): 517 to 604 s each on 16 vCPUs (AMD EPYC).", "levels of the glass in the DFT code, once with HSE06 and twice with dielectric-dependent PBE0, 6 runs (108 atoms): 249 to 600 s each on 16 vCPUs (AMD EPYC, Intel Xeon).", "melt and quench of the insulator on the channel with PET-MAD, 10 runs (279 atoms): 724 to 1,791 s each on 16 vCPUs (AMD EPYC, Intel Xeon).", "r²SCAN relaxation of the stack in the DFT code, 10 runs (375 atoms): 254 to 774 s each on 16 vCPUs (AMD EPYC, Intel Xeon)."]}